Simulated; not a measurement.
{"formula": "Ca2Au9Sn", "space_group": "R-3m", "property": "relaxed structure and formation energy", "method": {"name": "r²SCAN", "program": "dft", "known_error": "On alloys and other crystals with few anions or none in our tests, it missed measured formation enthalpies by 0.05 eV per atom and volumes by 1.5% on average. Its competing phases and elements may have used any of our builds. Put on one zero, their energies agreed within 0.13 meV per atom in nine of ten, but about one magnetic run in fifty ended in another state."}, "notes": ["A learned potential took the relaxation's first steps, and DFT finished it. No distortion of lower symmetry was looked for, except any that an order of spins or orbitals brings, so the crystal may be unstable against one.", "The values with spin–orbit coupling rest on a further run, with no atom moved. All the others leave it out.", "The hull is built from a list of measured and predicted phases of these elements, in the same method. Most of those were relaxed by a learned potential and then loosely by DFT, which in a few left the potential's cell as it was.", "In our tests the cohesive energies of 22 transition metals missed by 0.4 eV per atom on average, and a compound carries its elements' errors in proportion.", "The states at the Fermi level are averaged over about 0.1 eV.", "A label such as Au1 counts that element's sites, in the structure's order.", "The formation energy is relative to fcc Ca, fcc Au and grey Sn.", "Our list of phases has no other structure of this formula, so none was compared.", "r²SCAN puts grey tin, the reference for Sn, about 0.1 eV per atom too far below white tin, the metal (against the real difference in Mehl et al., arXiv:2010.07168). So a metal's formation energy can be about 0.1 eV too high for each Sn atom, as our fit to measured intermetallics also finds, with a wide scatter. That changes its energy above the hull only where elemental Sn is a competing phase."], "structure": {"cell": {"a": 5.618, "c": 27.42}, "sites": [["Ca", "6c", 0, 0, 0.364], ["Au", "3a", 0, 0, 0], ["Au", "6c", 0, 0, 0.1669], ["Au", "18h", 0.164, 0.836, 0.7475], ["Sn", "3b", 0, 0, 0.5]], "relaxed_in": "r²SCAN", "before_relaxation": {"source": "a calculated one from the Alexandria database", "space_group": "R-3m", "cell": {"a": 5.653, "c": 27.838}, "sites": [["Ca", "6c", 0, 0, 0.3638], ["Au", "3a", 0, 0, 0], ["Au", "6c", 0, 0, 0.1668], ["Au", "18h", 0.164, 0.836, 0.7476], ["Sn", "3b", 0, 0, 0.5]]}}, "values": {"formation_energy_eV_per_atom": -0.354, "energy_above_hull_meV_per_atom": 101, "cohesive_energy_eV_per_atom": 3.54, "band_gap_eV": 0.0, "states_at_fermi_level_per_eV_per_atom": 0.28, "unenhanced_sommerfeld_coefficient_mJ_per_K2_per_mol_of_atoms": 0.66, "density_g_per_cm3": 13.11, "volume_Å3_per_atom": 20.82, "magnetic_order": "none", "formation_energy_with_spin_orbit_eV_per_atom": -0.36, "band_gap_with_spin_orbit_eV": 0.0, "states_at_fermi_level_with_spin_orbit_per_eV_per_atom": 0.26, "dimensions_of_bonding": 3, "is_polar": false, "nearest_neighbours_Å": {"Au–Au": 2.76, "Ca–Au": 3.13, "Au–Sn": 3.24}, "neighbours": {"Ca": "12 Au (6 at 3.13, 3 at 3.35 and 3 at 3.45 Å), 3 Ca at 3.65 Å and 1 Sn at 3.73 Å", "Au1": "6 Au at 2.76 Å and 6 Ca at 3.35 Å [icosahedron]", "Au2": "9 Au (3 at 2.84, 3 at 2.88 and 3 at 3.24 Å) and 3 Sn at 3.24 Å", "Au3": "7 Au at 2.76 to 2.88 Å and 3 Ca (2 at 3.13 and 1 at 3.45 Å)", "Sn": "6 Au at 3.24 Å and 2 Ca at 3.73 Å [12 more Au at 3.67 Å]"}, "lowest_mixture_of_other_formulas": [{"formula": "Ca2Au7", "space_group": "Cmcm", "share_of_atoms": 0.6, "formation_energy_eV_per_atom": -0.571, "structure_is_by_analogy": true}, {"formula": "CaAu6", "space_group": "C2/c", "share_of_atoms": 0.233, "formation_energy_eV_per_atom": -0.388, "structure_is_from": "OQMD"}, {"formula": "AuSn", "space_group": "P6_3/mmc", "share_of_atoms": 0.167, "formation_energy_eV_per_atom": -0.13, "structure_is_from": "the Materials Project"}], "energy_above_that_mixture_meV_per_atom": 101}, "notes_on_the_results": {"notes": ["No lower state came from starting with parallel spins."]}, "run_times": {"relaxation_and_ground_state": ["The learned potential PET-MAD, first guess at the structure, which DFT may not use (12 atoms): 14 s on 4 vCPUs (AMD EPYC).", "r²SCAN single point, 4 runs (12 atoms): from 15 s (196 k-points, light settings) to 32 s (196 k-points, spin-polarised, light settings) on 4 vCPUs (Intel Xeon), summing to 91 s.", "r²SCAN relaxation, 2 runs (12 atoms): 15 s (196 k-points, 6 steps) and 16 s (392 k-points, 5 steps) on 16 vCPUs (Intel Xeon).", "r²SCAN single point with band energies (12 atoms, 196 k-points, bands at 98 k-points): 14 s on 16 vCPUs (Intel Xeon).", "r²SCAN single point with density of states (12 atoms, 108 k-points, 864-point k-mesh for the density of states): 25 s on 16 vCPUs (Intel Xeon).", "r²SCAN+SOC single point with density of states (12 atoms, 108 k-points, 864-point k-mesh for the density of states): 50 s on 16 vCPUs (Intel Xeon).", "Together these used 39 vCPU-minutes."]}}